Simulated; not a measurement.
{"formula": "SrGd2O4", "space_group": "Pnma", "property": "electric field gradients and quadrupole couplings", "method": {"name": "r²SCAN", "program": "dft", "known_error": "In our tests on 74 crystals, none a known magnet or with a U, 83 quadrupole couplings lay typically 10% from the measured ones, but small ones can be far off, and in four salts with nearly degenerate d orbitals Fe's Mössbauer splittings were mostly 1.6 to 3 times too large."}, "notes": ["The gradients are for atoms at rest. Vzz is the tensor's principal value of largest size. A coupling is the size of eQVzz/h, for the isotope's tabulated quadrupole moment Q (Stone, IAEA, INDC(NDS)-0833, 2021). A site's number counts its element's sites in the structure's order.", "Spin–orbit coupling is left out, which can move the gradients at and beside Gd. In our tests it moved some heavy elements' by next to nothing, and Bi's in Bi₂Se₃ by over half.", "The gradient at Gd1 and Gd2 is less sure than the known error says: in our tests on three metals, Gd's was 0.4 to 1.6 times the measured one.", "The gradients are those of the magnetic state, whose order, uneven filling of the orbitals or slight distortion can give a site a gradient or an asymmetry that the structure's symmetry forbids. Where it makes a site's atoms differ, the largest is given. An NQR line leaves out the hyperfine field of that order, which would split it.", "The remaining notes are on the crystal's structure and ground state.", "The gap in r²SCAN is typically 20 to 30% too narrow, by our tests.", "r²SCAN can choose the wrong magnetic order, or give one to a crystal that really has none."], "caution": "Some of these results are doubtful; see the notes after them.", "values": {"sites": {"Sr": {"Vzz_1e21_V_per_m2": 2.37, "asymmetry": 0.05, "isotope": "87Sr", "quadrupole_coupling_size_MHz": 17.5, "highest_NQR_line_MHz": 2.91}, "Gd1": {"Vzz_1e21_V_per_m2": 16.4, "asymmetry": 0.73, "isotope": "155Gd", "quadrupole_coupling_size_MHz": 502, "highest_NQR_line_MHz": 273}, "Gd2": {"Vzz_1e21_V_per_m2": -9.05, "asymmetry": 0.97, "isotope": "155Gd", "quadrupole_coupling_size_MHz": 278, "highest_NQR_line_MHz": 159}, "O1": {"Vzz_1e21_V_per_m2": 2.65, "asymmetry": 0.59, "Vzz_axis": "at 89° to its shortest bond (to Gd)", "isotope": "17O", "quadrupole_coupling_size_MHz": 1.64, "highest_NQR_line_MHz": 0.465}, "O2": {"Vzz_1e21_V_per_m2": -0.43, "asymmetry": 0.73, "Vzz_axis": "at 90° to its shortest bond (to Gd)", "isotope": "17O", "quadrupole_coupling_size_MHz": 0.269, "highest_NQR_line_MHz": 0.074}, "O3": {"Vzz_1e21_V_per_m2": -2.01, "asymmetry": 0.56, "Vzz_axis": "towards a neighbouring Gd", "isotope": "17O", "quadrupole_coupling_size_MHz": 1.24, "highest_NQR_line_MHz": 0.354}, "O4": {"Vzz_1e21_V_per_m2": -1.7, "asymmetry": 0.71, "Vzz_axis": "towards a neighbouring Gd", "isotope": "17O", "quadrupole_coupling_size_MHz": 1.05, "highest_NQR_line_MHz": 0.292}}}, "structure": {"cell": {"a": 10.131, "b": 3.47, "c": 12.054}, "sites": [["Sr", "4c", 0.2508, 0.25, 0.1487], ["Gd", "4c", 0.4176, 0.25, 0.3888], ["Gd", "4c", 0.4255, 0.25, 0.8875], ["O", "4c", 0.009, 0.25, 0.2841], ["O", "4c", 0.1302, 0.25, 0.5185], ["O", "4c", 0.2146, 0.25, 0.8195], ["O", "4c", 0.4273, 0.25, 0.5794]], "relaxed_in": "r²SCAN", "starting_structure": "a measured one from the Crystallography Open Database"}, "ground_state": {"method": "r²SCAN", "program": "dft", "energy_above_hull_meV_per_atom": 0, "magnetic_order": "antiferromagnetic"}, "notes_on_the_results": {"notes": ["By Löwdin's projections, O1's p orbital along the axis of Vzz holds 1.64 electrons, and the two across it 1.66 each on average; O3's p orbital along the axis of Vzz holds 1.67 electrons, and the two across it 1.66 each on average; O4's p orbital along the axis of Vzz holds 1.68 electrons, and the two across it 1.65 each on average. These counts move charge from anions to cations, so they compare only between sites with like neighbours, and to about 0.03 electron. So small an imbalance says little about the gradient.", "Where the asymmetry is near 1, Vzz's sign and axis say little."]}, "run_times": {"this_property": ["r²SCAN single point with electric field gradients (28 atoms, 108 k-points, spin-polarised): 97 s on 16 vCPUs (AMD EPYC).", "r²SCAN single point (28 atoms, 108 k-points, spin-polarised): 3.0 min on 16 vCPUs (AMD EPYC).", "Together these used 73 vCPU-minutes."]}}